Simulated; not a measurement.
{"formula": "BaRhZn3", "space_group": "Pm-3m", "property": "orbital make-up of the electronic states", "method": {"name": "r²SCAN, with Löwdin's projections of the states", "program": "our DFT code", "known_error": "In our tests on 61 crystals, our DFT code and VASP agreed within 0.05 eV on a centre and 1 point on a share nine times in ten, but another choice of orbitals often changes a share by 10 to 60% of itself, and typically moves a centre by 0.1 eV, or by 0.3 for an early metal's d and 0.7 for a metal's p."}, "notes": ["Our DFT code projects the states on free atoms' orbitals, made orthogonal by Löwdin's method, and our own script averages over energy, so counts and shares are approximate.", "A shell's centre is the mean energy of the middle 80% of its filled states, over all its element's atoms, and its marks are the means around their 10% and 90% points. Its count includes its share of the bonds, so a formally empty shell has one too.", "In our tests against measurement (in arXiv:1505.05245 and arXiv:2007.11150), r²SCAN put the d states of Zn and Cd 1.6 to 3.2 eV too high.", "Energies are from the Fermi level, and states are counted down to −12 eV, or −17 for Ba 5p and Zn 3d. A shell may have gaps between its marks, so its centre is a mean and needn't be a level. Weight in a distant band can pull a mark far out, and the centre too.", "Densities of states are of both spins, and are converged to about 5%, except beside narrow peaks and in dips. Those at the Fermi level are averaged over about 0.1 eV, so beside a steep edge they take in its tail.", "The empty d shell of Ba is projected on for the shares, and not for the counts.", "The d shell of Ba is wide enough to take in part of the neighbours' states, so its weight at the Fermi level can be too high.", "These states are calculated without spin–orbit coupling, which would split Ba 5p."], "caution": "Some of these results are doubtful; see the notes after them.", "values": {"filled_shells": {"Ba 5p": {"electrons_per_atom": 6.0, "centre_eV": -14.13, "lower_mark_eV": -14.2, "upper_mark_eV": -14.0}, "Rh 4d": {"electrons_per_atom": 8.9, "centre_eV": -2.38, "lower_mark_eV": -4.3, "upper_mark_eV": -1.6}, "Zn 3d": {"electrons_per_atom": 10.0, "centre_eV": -7.03, "lower_mark_eV": -7.3, "upper_mark_eV": -6.8}}, "states_at_the_fermi_level_per_eV_per_atom": 0.51, "mean_states_per_eV_per_atom_in_ranges_from_the_fermi_level": {"−1.5 to 0 eV": 0.33, "−0.3 to 0 eV": 0.48, "0 to 0.3 eV": 0.35, "0 to 1.5 eV": 0.42}, "shares_at_the_fermi_level_percent": {"Ba 5d": 36, "Rh 4d": 10, "Zn 3d": 1, "the rest": 53}, "states_at_the_fermi_level_per_eV_per_atom_of_its_element": {"Ba 5d": 0.92, "Rh 4d": 0.25, "Zn 3d": 0.009}}, "structure": {"cell": {"a": 4.861}, "sites": [["Ba", "1a", 0, 0, 0], ["Rh", "1b", 0.5, 0.5, 0.5], ["Zn", "3c", 0, 0.5, 0.5]], "relaxed_in": "r²SCAN", "starting_structure": "a calculated one from the Open Quantum Materials Database"}, "ground_state": {"method": "r²SCAN", "program": "our DFT code", "energy_above_hull_meV_per_atom": 15, "magnetic_order": "none"}, "notes_on_the_results": {"notes": ["Within 1.5 eV of the Fermi level the density of states, per eV and atom and averaged over about 0.1 eV, is highest (0.70) at +0.75 eV. It stays above half of that from +0.38 to +1.08 eV. Within 1.5 eV of the Fermi level it is lowest (0.17) at +1.30 eV.", "The rest of the states lies in shells that aren't named, such as most elements' outer s, or in no orbital, as between the atoms. At the Fermi level it is so large that the named shells are a poor description. Most metals' empty p shells aren't projected on, so their neighbours' counts and shares take in part of that weight.", "The remaining notes are on the crystal's structure and ground state.", "The crystal lies 15 meV per atom above another structure of this formula, one from OQMD in space group Imma."]}, "run_times": {"this_property": ["Our DFT code, r²SCAN single point with density of states, 2 runs (5 atoms, 7×7×7 k-mesh, 14×14×14 k-mesh for the density of states): 13 s each on 4 vCPUs (Intel Xeon).", "Of these, the runs added for the analysis of the shells (methods run: r²SCAN) used 52 vCPU-seconds.", "Of these, the runs added for the analysis of the Fermi level (methods run: r²SCAN) used 52 vCPU-seconds.", "A calculation may also rest on runs that weren't added for it."]}}